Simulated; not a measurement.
{"property": "capture of carriers at a defect's level", "host": "crystalline InGaZnO₄, with Ga and Zn ordered in rows", "formula": "InGaZnO4", "space_group": "P2/m", "defect": "a vacancy of O next to a vacancy of O", "symbol": "v_O–v_O", "level": "(+1/0)", "lies_on": "site 4 of O's 4 kinds (3 In and 1 Zn at a mean 2.12 Å in the crystal) and site 4 of O's 4 kinds (3 In and 1 Zn at a mean 2.12 Å in the crystal)", "method": "Every value is calculated by DFT, and not measured, in our plane-wave PAW DFT code. Each is under its method's name: the screened hybrid HSE06; DD-r²SCAN, which is r²SCAN with a share of 1/ε∞ = 0.247 of unscreened exact exchange; the middle-range hybrid HISS; or plain r²SCAN, whose gap is too narrow. The cell has 168 sites, on r²SCAN's lattice, with one mean-value k-point and smooth cutoffs centred on 510 eV (HSE06 and HISS) and 540 eV (DD-r²SCAN and r²SCAN). Each charge's start came from a search of many sites, shapes and spins in r²SCAN and HSE06, on an earlier build. HSE06 relaxed those starts. To find two states that a downhill path joins, one charge's structure is then given the other charge and relaxed. Each method relaxed both states at those spins, and followed each along the line through the minima, with closed shells kept unpolarised. Lower electronic states were searched for at both minima's structures, and not at the other points. The points take a looser SCF tolerance than the default, which moved a test's energy by under 0.2 meV. Where the carrier leaves its orbital on the defect, the difference of the two curves is extended as a straight line. Levels have Kumagai and Oba's correction (Phys. Rev. B 89, 195205), and count from that method's own band edges. The ions beyond the cell are added, as a second vibration that a point charge displaces, to the relaxation energies, Huang–Rhys factors, light, barriers and cross-sections. Cross-sections follow Alkauskas, Yan and Van de Walle (Phys. Rev. B 90, 075202), on each method's anharmonic curves. All take HSE06's electron–phonon coupling with the bands within 26 meV of the edge, uncorrected for the cell's charge, and a point charge's Sommerfeld factor at HSE06's harmonic mean mass. That analysis is by our own code. There is no spin–orbit coupling, dispersion term, vibrational entropy or narrowing of the gap by vibrations.", "lab_check": {"result": "This kind missed most of the marks that were set before it was compared with measurements. Only its levels passed. The figures are HSE06's, mostly for Si, Ge and GaN, and no gate oxide or silicon nitride was checked.", "levels": "Passed in HSE06 and DD-r²SCAN, and missed in the other two. 55 of 57 were found, and missed by 0.13 eV on average (10% of the gap), and by up to 0.67. DD-r²SCAN's missed by 0.13, HISS's by 0.18 and r²SCAN's by 0.28. Differences within a host missed by 0.14 eV, which is 90% of their mean size, though those over 0.2 eV had the right sign in 93% of pairs. The only three in oxides (Ga₂O₃ and ZnO) were all about 0.4 eV too shallow (34 to 71% of their depth). HSE06's gaps of GaN and AlN are 8% too narrow, and the other hybrids' 5 to 16% too wide. Oxides' gaps may be further off.", "relaxation_energies": "Missed. 20 were too large by 0.17 eV on average (53% of the measured mean), as an offset and not a factor, and the other hybrids' were larger still. In GaN about 0.07 eV of that comes from how the measured ones are defined. Changes within a host were good to 28%, and those over 0.1 eV had the right sign in 96% of pairs. Ten phonon energies were 37% too low, largely as they leave out the ions beyond the cell.", "light": "Missed. All 16 energies were too low, by 0.45 eV on average (17%; DD-r²SCAN's missed by 12% and HISS's by 11%) and by up to 1.3 in ZnO, though changes over 0.2 eV within a host all had the right sign. Ten widths in GaN were within 11% on average, but their order was unreliable.", "cross_sections": "Missed badly. 30 of 44 got a value. The 16 that release under three times their relaxation energy were off by a median factor of 10, and by up to 10⁵. The other 14 were off by a median factor of about 6,000, and by up to 10¹⁰ or more, nearly all too low, as were all 7 at attractive centres.", "barriers": "Missed. The cross-sections' own had a value for only 11, which missed by 0.02 eV on average, or as much as their size. Of the 16 classical barriers on the curves, 8 were under 0.1 eV, and the rest were 0.12 to 2.3 eV. So a high barrier or a small cross-section here doesn't show that the real capture is slow."}, "known_error": "A random sample, of 69 levels of 25 defects, was repeated in HSE06 in a cell about twice as large, at one k-point. In gaps over 2 eV the levels moved by 0.3% of the gap on average, the relaxation energies by 1.5% of their mean and the barriers by 5% of theirs. In narrower gaps those were 1.3%, 7% and 27%, the last mostly in a few cases. Cross-sections typically moved under twofold, but at worst by over 10⁵ (in Ge). By the later, fuller set of those repeats, about one in nine distances between the minima, and one in seven Huang–Rhys factors, moved by 10% or more. Searching 26 crossings in all coordinates changed their barriers by about 20% of their mean, and lowered 5 by over 0.1 eV. In a small cell, VASP's HSE06 repeated 172 sums of the two relaxation energies to 0.3% of their mean in the wider gaps, and to 0.5% in the narrower. In one more it ended in another electronic state, and was 55% higher. A barrier that rests on an extended curve is rough. Searching 61 defects again, with three times the random moves, found a lower state at 7 of their 183 stable charges (4%).", "definitions": "Q is the mass-weighted distance along the straight line from the higher charge's minimum (x = 0) to the lower's (x = 1). A charge's relaxation energy is its energy at the other's structure above its own minimum. Its phonon energy is from the cell's curvature along Q about that minimum, and its Huang–Rhys factor counts the phonons in its relaxation. A barrier on the curves is the least classical energy at which the two states meet, with the carrier at its band's edge. Tunnelling or a crossing off the line can make a real activation energy far lower, and a repulsive centre's field adds to it. Marcus's is (released − λ)²/4λ, for the mean relaxation energy λ, where the two are within twofold. A capture is inverted if it releases more than the final charge's relaxation energy. Light's energies are vertical ones, between the level and that band's edge. They're given where they lie in the gap and both charges keep the carrier on the defect, and don't show that it glows. A width is at half height, for a Gaussian. It takes one vibration along the line for all those in the cell, and so is narrower than they would give wherever soft and stiff ones both take part. A cross-section is for direct capture by many phonons alone, into one final structure, and is the coefficient over √(3kT/m), with the density-of-states mass. It leaves out capture through excited or hydrogen-like states, other vibrations, Auger capture and light, so a real one can be far larger. The carrier is taken to be in its band, though many oxides trap holes by themselves. A host's atom between the sites, with an empty site beside it, has sometimes just swung aside by about 1 Å, with its bonds whole. A small v is a vacancy.", "notes_with_values_in_HSE06_unless_they_name_another_method": ["Some of these results are doubtful; see the notes after them."], "band_gap_eV": {"HSE06": 3.02, "DD-r²SCAN": 4.08, "HISS": 4.04, "r²SCAN": 1.79}, "level_above_valence_band_eV": {"HSE06": 2.97, "DD-r²SCAN": 3.72, "HISS": 3.74, "r²SCAN": 1.98}, "distance_between_the_minima_u½Å": {"HSE06": 7.3, "DD-r²SCAN": 7.29, "HISS": 7.4, "r²SCAN": 7.54}, "longest_move_of_an_atom_Å": {"HSE06": 0.52, "DD-r²SCAN": 0.48, "HISS": 0.49, "r²SCAN": 0.57}, "part_of_each_relaxation_energy_from_ions_beyond_the_cell_eV": 0.26, "states": [{"charge": 1, "net_spin_μB": 1, "structure_in_HSE06": "A 4-fold site of O is empty. A 4-fold site of O is empty. The two empty sites are 2.81 Å apart.", "relaxation_energy_eV": {"HSE06": 1.14, "DD-r²SCAN": 1.21, "HISS": 1.26, "r²SCAN": 1.08}, "phonon_energy_meV": {"HSE06": 15, "DD-r²SCAN": 15, "HISS": 15, "r²SCAN": 15}, "Huang_Rhys_factor": {"HSE06": 63.0, "DD-r²SCAN": 69.0, "HISS": 72.0, "r²SCAN": 57.0}}, {"charge": 0, "net_spin_μB": 0, "structure_in_HSE06": "A 4-fold site of O is empty. A 4-fold site of O is empty. The two empty sites are 2.81 Å apart.", "relaxation_is_a_rough_one_from_an_extended_curve_in": "HSE06 and r²SCAN", "relaxation_energy_eV": {"HSE06": 0.85, "DD-r²SCAN": 0.84, "HISS": 0.91, "r²SCAN": 0.73}, "phonon_energy_meV": {"HSE06": 14, "DD-r²SCAN": 13, "HISS": 14, "r²SCAN": 14}, "Huang_Rhys_factor": {"HSE06": 46.0, "DD-r²SCAN": 47.0, "HISS": 51.0, "r²SCAN": 38.0}}], "electron_capture": {"reaction": "v_O–v_O(+1) + e⁻ → v_O–v_O(0)", "centre": "attractive", "energy_released_eV": {"HSE06": 0.05, "DD-r²SCAN": 0.36, "HISS": 0.31, "r²SCAN": -0.19}, "Marcus's_barrier_eV": {"HSE06": 0.22, "DD-r²SCAN": 0.11, "HISS": 0.14, "r²SCAN": 0.33}, "absorbed_light_that_frees_the_carrier_eV": {"HSE06": 1.19, "DD-r²SCAN": 1.57, "HISS": 1.57, "r²SCAN": 0.89}, "doubts_on_the_cross_section": "An attractive centre often captures much faster through its hydrogen-like states.", "direct_multiphonon_cross_section_at_300_K_cm²": {"HSE06": 1.5e-19, "DD-r²SCAN": 8.2e-17, "HISS": 1.3e-17, "r²SCAN": 5.6e-22}, "its_range_among_the_hybrids_in_decades": 2.7, "in_HSE06": {"coupling_eV_per_u½Å": 0.0029, "coupling_taken_at": "v_O–v_O(0)", "Sommerfeld_factor_at_300_K": 6.9, "coefficient_at_300_K_cm³_per_s": 3.4e-12, "cross_section_cm²": {"150 K": 1e-22, "450 K": 1.8e-18}, "its_activation_energy_near_300_K_eV": 0.19}}, "hole_capture": {"reaction": "v_O–v_O(0) + h⁺ → v_O–v_O(+1)", "centre": "neutral", "energy_released_eV": {"HSE06": 2.97, "DD-r²SCAN": 3.72, "HISS": 3.74, "r²SCAN": 1.98}, "Marcus's_barrier_eV": {"HSE06": 0.98, "DD-r²SCAN": 1.78, "HISS": 1.62, "r²SCAN": 0.32}, "emitted_light_eV": {"HSE06": 1.83, "DD-r²SCAN": 2.51, "HISS": 2.47, "r²SCAN": 0.91}, "its_width_at_0_K_eV": {"HSE06": 0.39, "DD-r²SCAN": 0.41, "HISS": 0.41, "r²SCAN": 0.38}, "doubts_on_the_cross_section": "The coupling along the line is very weak, as it is where symmetry forbids it, so other vibrations, or a band just past the edge, may carry the capture.", "direct_multiphonon_cross_section_at_300_K_cm²": {"HSE06": "under 1e-24", "DD-r²SCAN": "under 1e-24", "HISS": "under 1e-24", "r²SCAN": 2.8e-21}, "in_HSE06": {"coupling_eV_per_u½Å": 0.0008, "coupling_taken_at": "v_O–v_O(0)", "Sommerfeld_factor_at_300_K": 1.0}}, "agreement_between_methods": {"the_level_lies": {"in the gap's upper half": "HSE06, DD-r²SCAN and HISS", "outside the gap": "r²SCAN"}, "the_lower_barrier_on_the_curves_is": {"the electron's": "HSE06, DD-r²SCAN and HISS", "the hole's": "r²SCAN"}, "the_electron's_capture_is": {"not inverted": "HSE06, DD-r²SCAN, HISS and r²SCAN"}, "the_hole's_capture_is": {"inverted": "HSE06, DD-r²SCAN, HISS and r²SCAN"}, "range_of_λ_among_the_hybrids_as_percent_of_its_mean": 9}, "atoms_in_HSE06": {"orbital_that_takes_the_carrier": "By Löwdin's projections at x = 0.4 and one k-point, which can make like atoms differ, it has 13% on In1 (mostly p), 13% on In2 (mostly p), 11% on In3 (mostly p) and 10% on In4 (mostly p), and 5% on the half of the atoms that is furthest from the defect.", "bonds_and_near_distances_that_change_most_Å_from_+1_to_0": ["Zn1–O3 2.173 → 2.790", "Zn2–O4 2.172 → 2.788", "In2–Zn1 3.619 → 3.006", "In1–Zn2 3.619 → 3.006", "In4–Zn2 3.749 → 3.219", "Zn1–In3 3.746 → 3.217", "In1–Zn1 3.632 → 3.379", "Zn1–O2 1.946 → 2.023", "Zn2–O1 1.946 → 2.022"], "shortest_distances_between_a_vacancy's_neighbours_Å": ["In–In 3.07 → 3.14 (3.30 in the perfect crystal)", "In–In 3.31 → 3.18 (3.32 in the perfect crystal)", "In–In 3.31 → 3.18 (3.32 in the perfect crystal)", "In–Zn 3.62 → 3.01 (3.54 in the perfect crystal)", "In–Zn 3.62 → 3.01 (3.54 in the perfect crystal)", "In–In 3.32 → 3.36 (3.32 in the perfect crystal)"], "columns": "atom | place at x = 0, in Å from the defect's middle | move to x = 1, in Å | moments at x = 0 and 1, in μB | Bader charges likewise", "nearest_atoms": ["In1 | 0.77 -1.33 -0.01 | 0.08 0.03 -0.17 | 0.10 0.00 | 1.29 1.29", "In2 | -0.77 1.33 0.01 | -0.08 -0.03 0.17 | 0.10 0.00 | 1.29 1.29", "Zn1 | -0.82 -0.48 3.14 | -0.01 0.04 -0.52 | 0.06 0.00 | 1.25 0.96", "Zn2 | 0.82 0.48 -3.14 | 0.01 -0.04 0.52 | 0.06 0.00 | 1.25 0.96", "In3 | -2.54 -1.47 -0.04 | 0.05 0.05 0.08 | 0.13 0.00 | 1.76 1.72", "In4 | 2.55 1.47 0.04 | -0.05 -0.05 -0.08 | 0.13 0.00 | 1.76 1.73", "O1 | 2.51 1.46 -3.17 | -0.01 -0.02 -0.04 | 0.02 0.00 | -1.34 -1.34", "O2 | -2.51 -1.46 3.17 | 0.01 0.02 0.04 | 0.02 0.00 | -1.34 -1.34", "O3 | -0.74 -0.44 5.31 | -0.01 0.01 0.10 | 0.00 0.00 | -1.34 -1.33", "O4 | 0.74 0.44 -5.31 | 0.01 -0.01 -0.10 | 0.00 0.00 | -1.34 -1.33"]}, "curves_in_HSE06": {"columns": "x | Q in u½Å | the cell's energy in eV above its own minimum, of v_O–v_O(+1) | of v_O–v_O(0). Brackets mark a point that the curve leaves out, as one charge's electrons are changing their state there or before it, and a dash one that wasn't obtained.", "points": ["-0.84 | -6.11 | 2.689 | (3.400)", "-0.69 | -5.03 | 1.476 | (2.212)", "-0.52 | -3.77 | 0.652 | (1.396)", "-0.37 | -2.69 | 0.274 | (1.001)", "0.00 | 0.00 | 0.000 | (0.556)", "0.20 | 1.46 | 0.045 | 0.414", "0.40 | 2.92 | 0.159 | 0.278", "0.60 | 4.38 | 0.328 | 0.146", "0.80 | 5.84 | 0.561 | 0.043", "1.00 | 7.30 | 0.876 | 0.000", "1.37 | 10.03 | 1.786 | 0.223", "1.59 | 11.64 | 2.586 | 0.637", "1.84 | 13.42 | 3.772 | 1.437", "2.07 | 15.13 | 5.288 | 2.642"]}, "host_crystal": {"primitive_cell_Å": ["6.6346 0.0248 0.0275", "-1.6479 2.8543 0.0000", "1.6985 0.9806 8.6074"], "supercell_matrix": [[-2, -3, 1], [0, 3, -1], [-1, -3, -1]], "nearest_image_Å": 13.2, "means_over_directions_in_r²SCAN": {"optical_permittivity": 4.05, "static_permittivity": 11.9, "mean_longitudinal_optical_phonon_meV": 70}, "masses_of_one_band_and_valley_in_HSE06": {"electron": {"density_of_states": 0.25, "harmonic_mean": 0.25}, "hole": {"density_of_states": 2.1, "harmonic_mean": 1.7}}}, "notes_on_the_results": {"notes_with_values_in_HSE06_unless_they_name_another_method": ["v_O–v_O(+1) is never the lowest charge (a negative U), by at least 0.22 eV: +2 and 0 are equal at 2.92 eV from the valence band's edge, though their lowest states and its own aren't all on one kind of site.", "This v_O–v_O(0) lies 0.26 eV above the lowest that was found at that charge, which lies on site 1 of O's 4 kinds (2 Ga and 2 Zn at a mean 1.99 Å in the crystal) and site 1 of O's 4 kinds (2 Ga and 2 Zn at a mean 1.99 Å in the crystal). The level between the two charges' lowest states, which needs a change of site, is at 2.71 eV from the valence band's edge.", "In r²SCAN the level lies outside the gap, so one of the two charges would give up its carrier to a band."]}, "run_times": ["HSE06 relaxation and search for lower electronic states in our DFT code, 4 runs (166 atoms): 28 to 41 s each on one H200.", "HSE06 in our DFT code: both charges' relaxations, the points of both curves, and the searches for lower electronic states (166 atoms): 211 s on one H200.", "HSE06 relaxation of the perfect supercell, and band edges in the primitive cell, in our DFT code (168 atoms): 20 s on one H200.", "HSE06 electron–phonon couplings with the band edges in our DFT code (166 atoms): 151 s on one H200.", "DD-r²SCAN in our DFT code: both charges' relaxations, the points of both curves, and the searches for lower electronic states (166 atoms): 237 s on one H200.", "DD-r²SCAN relaxation of the perfect supercell, and band edges in the primitive cell, in our DFT code (168 atoms): 27 s on one H200.", "HISS in our DFT code: both charges' relaxations, the points of both curves, and the searches for lower electronic states (166 atoms): 244 s on one H200.", "HISS relaxation of the perfect supercell, and band edges in the primitive cell, in our DFT code (168 atoms): 41 s on one H200.", "r²SCAN in our DFT code: both charges' relaxations, the points of both curves, and the searches for lower electronic states (166 atoms): 668 s on 32 vCPUs (AMD EPYC).", "r²SCAN relaxation of the perfect supercell, and band edges in the primitive cell, in our DFT code (168 atoms): 18 s on 32 vCPUs (AMD EPYC)."]}